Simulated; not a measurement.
{"series": "infrared bands: dissociative adsorption, as the reaction changes (crystal: Si; face: (001)-2×1; cover of the other sites: none; at the two atoms of one dimer (bare Ge and bare Ge))", "what_changes": "the reaction", "about": "These values are gathered from the members' own records, and the series may have further members that aren't given here. A pair of members is compared in the methods that have both. The methods disagree on it if two put it in opposite orders, each by more than any stated margin, and it's otherwise too close to tell if one is within that margin. Signs are counted likewise. A percentage is null where the mean size is within the margin. Agreement between methods doesn't show that they're right.", "quantities": [{"quantity": "the harmonic wavenumber of the mean M–H stretch of MH₂, after the step, in cm⁻¹", "methods_and_checks": ["Plane-wave PAW DFT on slabs in VASP 6.6.1, with each method's force constants at its own minimum, for the atoms around the named group alone. In the quantity's name, M stands for an added group's central atom, A for one of the face's own atoms other than C, N, O or a chalcogen, and Hal for a halogen. A mean is over r²SCAN+rVV10's modes of that motion, by our code's assignment, whatever their phase or intensity, so neither it nor a highest mode need be where a member's band peaks. The other methods' modes are matched to those. Anharmonicity, which these values lack, lowers a stretch of H by about 4%, or more if it's hydrogen-bonded. Against 31 measured bands of groups on semiconductors, r²SCAN+rVV10's wavenumbers (with anharmonicity for stretches of H, and otherwise harmonic) are a median 0.6% off, or 12 cm⁻¹, with 12 too high. 30 are within 6%, and the worst is 7% off. Of 23 differences of 20 cm⁻¹ or more between like bands, 23 have the right sign, and their median error is 30%. That passed our marks, which were a median of 2.5%, nine in ten within 6%, four signs in five, and differences to 50%."], "members": [{"member": "BH₃(g) → BH₂* + H*", "note": "Here it's the mean B–H stretch of BH₂ on two Ge. Its own record lists a doubt.", "r²SCAN+rVV10": 2562.0, "rev-vdW-DF2": 2503.0, "PBEsol": 2498.0}, {"member": "Ge₂H₆(g) → Ge₂H₅* + H*", "note": "Here it mixes the Ge–H stretch of GeH₂ on Ge (50%) and the Ge–H stretch of GeH₂ on two Ge (50%).", "r²SCAN+rVV10": 2108.0, "rev-vdW-DF2": 2016.0, "PBEsol": 2029.0}, {"member": "PH₃(g) → PH₂* + H*", "note": "Here it's the mean P–H stretch of PH₂ on Ge.", "r²SCAN+rVV10": 2349.0, "rev-vdW-DF2": 2257.0, "PBEsol": 2265.0}], "agreement": {"margin": 10.0, "all methods": {"on_each_member's_sign": {"agree": 3, "disagree": 0}, "on_each_pair's_order": {"agree": 3, "disagree": 0}}, "rev-vdW-DF2 against r²SCAN+rVV10": {"on_each_member's_sign": {"agree": 3, "disagree": 0}, "on_each_pair's_order": {"agree": 3, "disagree": 0}, "mean_difference": -81.0, "mean_absolute_difference_as_percent_of_the_mean_size": 3.5, "mean_absolute_difference_in_changes_between_members_as_percent_of_their_mean_size": 7.3}, "PBEsol against r²SCAN+rVV10": {"on_each_member's_sign": {"agree": 3, "disagree": 0}, "on_each_pair's_order": {"agree": 3, "disagree": 0}, "mean_difference": -75.7, "mean_absolute_difference_as_percent_of_the_mean_size": 3.2, "mean_absolute_difference_in_changes_between_members_as_percent_of_their_mean_size": 4.4}}}, {"quantity": "the harmonic wavenumber of the mean A–H stretch of AH, after the step, in cm⁻¹", "methods_and_checks": ["Plane-wave PAW DFT on slabs in VASP 6.6.1, with each method's force constants at its own minimum, for the atoms around the named group alone. In the quantity's name, M stands for an added group's central atom, A for one of the face's own atoms other than C, N, O or a chalcogen, and Hal for a halogen. A mean is over r²SCAN+rVV10's modes of that motion, by our code's assignment, whatever their phase or intensity, so neither it nor a highest mode need be where a member's band peaks. The other methods' modes are matched to those. Anharmonicity, which these values lack, lowers a stretch of H by about 4%, or more if it's hydrogen-bonded. Against 31 measured bands of groups on semiconductors, r²SCAN+rVV10's wavenumbers (with anharmonicity for stretches of H, and otherwise harmonic) are a median 0.6% off, or 12 cm⁻¹, with 12 too high. 30 are within 6%, and the worst is 7% off. Of 23 differences of 20 cm⁻¹ or more between like bands, 23 have the right sign, and their median error is 30%. That passed our marks, which were a median of 2.5%, nine in ten within 6%, four signs in five, and differences to 50%."], "members": [{"member": "BH₃(g) → BH₂* + H*", "note": "Here it's the mean Ge–H stretch of GeH on B, Ge and two Si. Its own record lists a doubt.", "r²SCAN+rVV10": 2010.0, "rev-vdW-DF2": 1910.0, "PBEsol": 1936.0}, {"member": "Ge₂H₆(g) → Ge₂H₅* + H*", "note": "Here it's the mean Ge–H stretch of GeH on Ge and two Si.", "r²SCAN+rVV10": 2064.0, "rev-vdW-DF2": 1968.0, "PBEsol": 1998.0}, {"member": "PH₃(g) → PH₂* + H*", "note": "Here it's the mean Ge–H stretch of GeH on Ge and two Si.", "r²SCAN+rVV10": 2082.0, "rev-vdW-DF2": 1985.0, "PBEsol": 2015.0}, {"member": "SiHCl₃(g) → SiCl₃* + H*", "note": "Here it's the mean Ge–H stretch of GeH on Ge and two Si.", "r²SCAN+rVV10": 2078.0, "rev-vdW-DF2": 1981.0, "PBEsol": 2011.0}, {"member": "SiH₂Cl₂(g) → SiHCl₂* + H*", "note": "Here it's the mean Ge–H stretch of GeH on Ge and two Si.", "r²SCAN+rVV10": 2080.0, "rev-vdW-DF2": 1982.0, "PBEsol": 2011.0}], "agreement": {"margin": 10.0, "all methods": {"on_each_member's_sign": {"agree": 5, "disagree": 0}, "on_each_pair's_order": {"agree": 7, "disagree": 0, "too_close_to_tell": 3}}, "rev-vdW-DF2 against r²SCAN+rVV10": {"on_each_member's_sign": {"agree": 5, "disagree": 0}, "on_each_pair's_order": {"agree": 7, "disagree": 0, "too_close_to_tell": 3}, "mean_difference": -97.6, "mean_absolute_difference_as_percent_of_the_mean_size": 4.7, "mean_absolute_difference_in_changes_between_members_as_percent_of_their_mean_size": 5.6}, "PBEsol against r²SCAN+rVV10": {"on_each_member's_sign": {"agree": 5, "disagree": 0}, "on_each_pair's_order": {"agree": 7, "disagree": 0, "too_close_to_tell": 3}, "mean_difference": -68.6, "mean_absolute_difference_as_percent_of_the_mean_size": 3.3, "mean_absolute_difference_in_changes_between_members_as_percent_of_their_mean_size": 11.2}}}, {"quantity": "the harmonic wavenumber of the mean scissor of MH₂, after the step, in cm⁻¹", "methods_and_checks": ["Plane-wave PAW DFT on slabs in VASP 6.6.1, with each method's force constants at its own minimum, for the atoms around the named group alone. In the quantity's name, M stands for an added group's central atom, A for one of the face's own atoms other than C, N, O or a chalcogen, and Hal for a halogen. A mean is over r²SCAN+rVV10's modes of that motion, by our code's assignment, whatever their phase or intensity, so neither it nor a highest mode need be where a member's band peaks. The other methods' modes are matched to those. Anharmonicity, which these values lack, lowers a stretch of H by about 4%, or more if it's hydrogen-bonded. Against 31 measured bands of groups on semiconductors, r²SCAN+rVV10's wavenumbers (with anharmonicity for stretches of H, and otherwise harmonic) are a median 0.6% off, or 12 cm⁻¹, with 12 too high. 30 are within 6%, and the worst is 7% off. Of 23 differences of 20 cm⁻¹ or more between like bands, 23 have the right sign, and their median error is 30%. That passed our marks, which were a median of 2.5%, nine in ten within 6%, four signs in five, and differences to 50%."], "members": [{"member": "BH₃(g) → BH₂* + H*", "note": "Here it's the mean scissor of BH₂ on two Ge. Its own record lists a doubt.", "r²SCAN+rVV10": 1078.0, "rev-vdW-DF2": 1049.0, "PBEsol": 1017.0}, {"member": "Ge₂H₆(g) → Ge₂H₅* + H*", "note": "Here it mixes the scissor of GeH₂ on two Ge (51%) and the scissor of GeH₂ on Ge (49%).", "r²SCAN+rVV10": 839.0, "rev-vdW-DF2": 810.0, "PBEsol": 805.0}, {"member": "PH₃(g) → PH₂* + H*", "note": "Here it's the mean scissor of PH₂ on Ge.", "r²SCAN+rVV10": 1080.0, "rev-vdW-DF2": 1050.0, "PBEsol": 1029.0}], "agreement": {"margin": 10.0, "all methods": {"on_each_member's_sign": {"agree": 3, "disagree": 0}, "on_each_pair's_order": {"agree": 2, "disagree": 0, "too_close_to_tell": 1}}, "rev-vdW-DF2 against r²SCAN+rVV10": {"on_each_member's_sign": {"agree": 3, "disagree": 0}, "on_each_pair's_order": {"agree": 2, "disagree": 0, "too_close_to_tell": 1}, "mean_difference": -29.3, "mean_absolute_difference_as_percent_of_the_mean_size": 2.9, "mean_absolute_difference_in_changes_between_members_as_percent_of_their_mean_size": 0.4}, "PBEsol against r²SCAN+rVV10": {"on_each_member's_sign": {"agree": 3, "disagree": 0}, "on_each_pair's_order": {"agree": 2, "disagree": 0, "too_close_to_tell": 1}, "mean_difference": -48.7, "mean_absolute_difference_as_percent_of_the_mean_size": 4.9, "mean_absolute_difference_in_changes_between_members_as_percent_of_their_mean_size": 11.2}}}]}